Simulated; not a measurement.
{"formula": "La3Ag2Si4", "space_group": "C2/m", "property": "relaxed structure and formation energy", "method": {"name": "r²SCAN", "program": "dft", "known_error": "On alloys and other crystals with few anions or none in our tests, it missed measured formation enthalpies by 0.05 eV per atom and volumes by 1.5% on average. Its competing phases and elements may have used one too. Put on one zero, their energies agreed within 0.13 meV per atom in nine of ten, but about one magnetic run in fifty ended in another state."}, "notes": ["A learned potential took the relaxation's first steps, and DFT finished it. No distortion of lower symmetry was looked for, except any that an order of spins or orbitals brings, so the crystal may be unstable against one.", "The hull is built from a list of measured and predicted phases of these elements, in the same method. Most of those were relaxed by a learned potential and then loosely by DFT, which in a few left the potential's cell as it was.", "In our tests the cohesive energies of 22 transition metals missed by 0.4 eV per atom on average, and a compound carries its elements' errors in proportion.", "The states at the Fermi level are averaged over about 0.1 eV.", "A label such as La1 counts that element's sites, in the structure's order.", "The formation energy is relative to double hcp La, fcc Ag and diamond Si.", "Our list of phases has no other structure of this formula, so none was compared."], "structure": {"cell": {"a": 11.373, "b": 4.328, "c": 8.568, "beta": 100.56}, "sites": [["La", "2a", 0, 0, 0], ["La", "4i", 0.3372, 0, 0.3289], ["Ag", "4i", 0.3865, 0, 0.7205], ["Si", "4i", 0.0566, 0, 0.3957], ["Si", "4i", 0.2793, 0, 0.9515]], "relaxed_in": "r²SCAN", "before_relaxation": {"source": "a calculated one from the Alexandria database", "space_group": "C2/m", "cell": {"a": 11.339, "b": 4.339, "c": 8.582, "beta": 101.19}, "sites": [["La", "2a", 0, 0, 0], ["La", "4i", 0.3376, 0, 0.3281], ["Ag", "4i", 0.3855, 0, 0.7199], ["Si", "4i", 0.0563, 0, 0.3961], ["Si", "4i", 0.279, 0, 0.9522]]}}, "values": {"formation_energy_eV_per_atom": -0.699, "energy_above_hull_meV_per_atom": 4, "cohesive_energy_eV_per_atom": 4.72, "band_gap_eV": 0.0, "states_at_fermi_level_per_eV_per_atom": 0.51, "unenhanced_sommerfeld_coefficient_mJ_per_K2_per_mol_of_atoms": 1.21, "density_g_per_cm3": 5.97, "volume_Å3_per_atom": 23.04, "magnetic_order": "none", "dimensions_of_bonding": 3, "is_polar": false, "nearest_neighbours_Å": {"Si–Si": 2.39, "Ag–Si": 2.51, "La–Si": 3.18}, "neighbours": {"La1": "8 Si (6 at 3.28 and 2 at 3.33 Å) and 4 Ag at 3.31 Å", "La2": "8 Si at 3.18 to 3.34 Å and 4 Ag (1 at 3.25, 1 at 3.30 and 2 at 3.31 Å)", "Ag": "3 Si (1 at 2.51 and 2 at 2.52 Å) and 6 La (1 at 3.25, 1 at 3.30 and 4 at 3.31 Å)", "Si1": "1 Si at 2.39 Å, 2 Ag at 2.52 Å and 6 La (4 at 3.27, 1 at 3.33 and 1 at 3.34 Å)", "Si2": "2 Si at 2.45 Å, 1 Ag at 2.51 Å and 6 La (1 at 3.18, 3 at 3.28 and 2 at 3.32 Å)"}, "lowest_mixture_of_other_formulas": [{"formula": "La2AgSi3", "space_group": "Fmmm", "share_of_atoms": 0.667, "formation_energy_eV_per_atom": -0.743, "structure_is_from": "OQMD"}, {"formula": "LaAgSi", "space_group": "P6_3/mmc", "share_of_atoms": 0.333, "formation_energy_eV_per_atom": -0.622, "structure_is_by_analogy": true}], "energy_above_that_mixture_meV_per_atom": 4}, "notes_on_the_results": {"notes": ["The relaxed crystal is itself among the listed phases, one from Alexandria.", "No lower state came from starting with parallel or opposed spins."]}, "run_times": {"relaxation_and_ground_state": ["The learned potential PET-MAD, first guess at the structure, which DFT may not use (9 atoms): 13 s on 4 vCPUs (Intel Xeon).", "r²SCAN single point, 4 runs (9 atoms): from 12 s (192 k-points, light settings) to 17 s (48 k-points, spin-polarised) on 4 vCPUs (AMD EPYC), summing to 57 s.", "r²SCAN single point, 9 runs: from 8 s (9 atoms, 162 k-points, spin-polarised, light settings) to 40 s (18 atoms, 96 k-points, spin-polarised, light settings) on 16 vCPUs, summing to 2.3 min.", "r²SCAN relaxation (9 atoms, 200 k-points, 5 steps): 10 s on 16 vCPUs (AMD EPYC).", "r²SCAN single point with band energies (9 atoms, 225 k-points, bands at 324 k-points): 17 s on 16 vCPUs (AMD EPYC).", "Together these used 48 vCPU-minutes."]}}